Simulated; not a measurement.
{"formula": "CuAlTe2", "space_group": "I-42d", "property": "vacancy", "of": {"defect": "Al vacancy", "ends_as": "Cu on Al's site, 4.2 Å from a vacancy of Cu", "charge": 0}, "method": {"name": "r²SCAN+rVV10 supercell, relaxed in a fixed cell", "program": "dft", "known_error": "In 25 pure metals the vacancy's energy was 0.3 eV from the measured one on average and up to 1.1 eV off, and five vacancies other than O's in compounds with a gap were 0.2 to 1.1 eV too low; no alloy or metallic compound was checked, and of magnetic compounds only two oxides, whose O vacancies were 0.3 and 0.9 eV too high."}, "notes": ["It is in a supercell of 64 atoms that repeats every 12.0 Å.", "In the compound the chemical potential of Al is at most its element's, and wherever it is lower, the vacancy costs less by as much.", "This functional tends to spread holes that may really be localised, with a distortion and a deep level, and no starting structure was made to localise a single one.", "Only the neutral defect was calculated, though in a crystal with a gap a charged one may cost less.", "The values leave out spin–orbit coupling.", "The remaining notes are on the crystal's structure and ground state.", "r²SCAN+rVV10 puts Cu's and Ag's filled d levels too high, so such a compound's gap is typically 0.6 to 1.1 eV too narrow, and can close.", "With spin–orbit coupling a gap in r²SCAN+rVV10 is usually too narrow, so it needn't be nearer the real one than the gap without."], "structure": {"cell": {"a": 6.014, "c": 11.955}, "sites": [["Cu", "4a", 0, 0, 0], ["Al", "4b", 0, 0, 0.5], ["Te", "8d", 0.2408, 0.25, 0.125]], "relaxed_in": "r²SCAN+rVV10", "starting_structure": "a calculated one from the Materials Project"}, "values": {"formation_energy_with_its_atom_put_in_its_element_eV": 1.95, "the_same_with_no_atom_moved_eV": 2.85, "element_as": "fcc Al (space group Fm-3m)", "change_of_net_moment_muB": null}, "ground_state": {"method": "r²SCAN+rVV10", "program": "dft", "energy_above_hull_meV_per_atom": 0, "magnetic_order": "none"}, "notes_on_the_results": {"notes": ["Relaxing moves the nearest atoms: 4 Te by 0.07 Å inwards on average. One Cu atom moves into the empty site and leaves its own, so the defect is an antisite, 4.2 Å from a vacancy of Cu. The distances that shorten by 0.4 Å or more, to under 3.6 Å, are 1 Cu–Te from 6.55 to 2.56 Å and 2 Cu–Te from 5.01 to 2.57 Å.", "It has no moment in this cell, where both spins share an odd number of electrons equally, though a lone vacancy would have at least one unpaired. The crystal's gap in r²SCAN+rVV10 is 1.70 eV, and the vacancy leaves 3.0 holes in the valence band or near it. Electrons or holes crowd the band of so small a cell, and an estimate of that, 0.04 eV, has been taken off the energy.", "A learned potential (PET-OMat) gave DFT its first guess, and found no other low minimum by pushing the atoms around this vacancy. Two further starting structures for DFT had a new bond between two of the vacancy's anions. Those gave no clearly lower form. The potential also relaxed nearby atoms of other elements into the empty site. Only its lowest result was a further starting structure for DFT, with one Cu moved in from 4.2 Å away. That led to the lowest form. No run began with a new bond between the anions around the site that the Cu left, which might lower the form with the moved Cu. A form with the site still empty could persist behind a barrier, which wasn't calculated. Such a search can miss a still lower form. Also relaxed: the same site from its first guess, 0.50 eV higher (its largest move is Te's 0.19 Å)."]}, "run_times": {"this_property": ["The learned potential PET-OMat, relaxations of a supercell with a vacancy (63 atoms, 1 defect position): 37 s on 16 vCPUs (Intel Xeon).", "r²SCAN+rVV10 relaxation in a fixed cell, 5 runs (9 k-points): from 44 s to 8.4 min (both of those: 63 atoms, 4 steps) on 16 vCPUs, summing to 18 min.", "r²SCAN+rVV10 single point, 10 runs (63 atoms): from 26 s (9 k-points) to 12 min (9 k-points, spin-polarised) on 16 vCPUs, summing to 30 min.", "r²SCAN+rVV10 single point, 5 runs: from 14 s (8 atoms, 128 k-points) to 7.6 min (63 atoms, 16 k-points) on 4 vCPUs, summing to 15 min.", "Together these used 14 vCPU-hours.", "Its runs, timed or not, include those on the perfect crystal, but not any shared ones behind its element's energy.", "Besides those, the learned potential PET-OMat, relaxations with an atom of another element moved into the empty site: 5 min on 16 vCPUs (AMD EPYC), for 64 vacancies at once."]}}